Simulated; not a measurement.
{"what": "the Si 2p XPS line, atom by atom", "series": ["the Si 2p line in this stack, by the atom's bonds and depth, with typical atoms of the commonest and the most unlike bondings", "the Si 2p line of a film, from that of the Si beside it, by the film", "the Si 2p line of Si in each bonding at an interface, from that of the Si there, by the stack"], "stack": "SiO₂ on Si(001) (model 4)", "model": "The clean cell has 280 atoms and is 11.5 × 11.5 Å in the plane. It repeats 18 Å of Si and 16 Å of amorphous SiO₂, with no vacuum. In the plane the Si has r²SCAN's lattice constant (a = 5.444 Å). The film is one small, fully bonded network of about 2.2 g/cm³, which stands in for the glass. The channel's atoms with one, two and three bonds to O number 1, 5 and 6 at interface 1, and 3, 2 and 6 at interface 2. The cell is one of 48 networks that were annealed by switching bonds under a model of springs, with six H atoms on chosen sorts of site. The learned potential PET-MAD relaxed the lowest, and r²SCAN chose among eight for a low energy, a clean gap, a small field in the channel and a usual density. The cell was aged until 47 anneals and pushes with PET-MAD proposed nothing that r²SCAN put 0.01 eV lower. r²SCAN then relaxed its atoms and its period. A real interface has many local structures, and this is only one.", "method": "XPS binding energies by ΔSCF in VASP 6.6.1, with plane waves to 420 eV and PAW potentials, in the screened hybrid HSE06, the meta-GGA r²SCAN and the GGA PBEsol, each self-consistent. A binding energy is the total energy with one core electron taken from one atom, less the ground state's, with the atoms held. The valence electrons relax about the hole. The hole is spherical and has no spin, and the other core electrons are frozen, so there are no multiplets, spin–orbit splittings, satellites or widths. The structures were relaxed beforehand in our DFT code's HSE06. The runs have the one k-point (¼, ¼, ¼). The electron leaves the cell, and the hole's periodic images are removed by this study's own solution of Komsa and Pasquarello's model, with the layers' calculated optical permittivities. That leaves a lone hole at its nearest interface, with the thick layer on each side going on for ever, and with any layer of under 8.5 Å between them as it is. No layer has free carriers. The PAW files are H, O and Si_GW. VASP's warning from BRMIX comes once, as a charged cell's run starts from neutral atoms' densities, and is harmless there. Where mixing didn't settle, a run went on by direct minimisation, and any error from FEXCP is that first try's.", "known_errors": "Against measurements, this study's HSE06 values (r²SCAN's at metals) were off on average by 0.32 eV (28.4%) in 55 shifts of atoms at interfaces or defects (with the right sign in 50 of the 51 of 0.3 eV or more), 0.33 eV (12.1%) in 16 shifts between layers (with the right sign in 16 of the 16 of 0.3 eV or more) and 0.42 eV (42% of a typical shift of 1 eV) in 38 lines counted from another element's or from a metal's Fermi level. Our marks are 25% with nine right signs in ten for each of the first two groups, and 0.5 eV for the third. By those, the first misses. Without GeO₂'s values, whose miss led us to change Ge's PAW file, the first group was 0.29 eV (26.6%) off, and the first misses. 49 more measured values have no calculated one. A measured peak's assignment to a bonding is itself often inferred, and some were measured on another shell, as Ga's and Ge's 3d. Of the shifts in the first two groups, Si's 36 were 0.20 eV (10.8%) off. As a test of the frozen core, HSE06's shifts between gas molecules were set against all-electron ΔSCF in PySCF: Si 2p was, on average over 5 shifts, 0.26 eV (12%) too large. In r²SCAN, a cell of twice the area moved six shifts in three clean stacks by up to 0.04 eV (4% of a shift of 1 eV), and a 4 × 4 mesh of k-points by up to 0.01. A shift between two layers includes this model's interface dipole. Its error can only be judged from the band offsets, which have the functional's own error too. In our DFT code's HSE06 its barrier for holes from Si into amorphous SiO₂, as a mean over its interfaces, is 0.81 eV (18%) under the median of 4 laboratories' measurements.", "conventions": "A shift is positive where the binding energy is higher, and counts from a layer's mean line in the clean stack: Si 2p from that of the Si. A mean line is that of the layer's regular inner atoms, with their mean initial state and the mean screening of up to three of them. A shift's initial-state part is that of the core's Kohn–Sham level in the ground state, and its final-state part is the rest, which comes from how the hole is screened. Each binding energy is calculated as a difference from the same line in a gas, and put on an absolute scale by the measured Si 2p at 107.3 eV in SiH₄ (as given in Ozaki, arXiv:1607.05544, 2016). A shift uses no measured value. The valence edge of Si is its bulk's, at the layer's middle in the clean stack, in each functional's own bands, and a crystal's includes spin–orbit coupling. Its distance from this cell's last filled level is our DFT code's, with r²SCAN's for PBEsol. A measurement from the Fermi level is higher by that level's height over the edge. An IAO charge is an atom's charge in our DFT code's intrinsic atomic orbitals, in HSE06, without the hole. Atoms keep their numbers in the clean stack. A depth counts from the plane that divides two layers, which an interface's own atoms can lie on either side of. Both interfaces are Si(001) under SiO₂.", "mean_lines": [{"line": "Si 2p", "layer": "Si", "inner_atoms": 81, "of_which_a_hole_counts_in_the_mean": 1, "shift_eV": "the zero", "Si 2p binding energy from the valence edge of Si, eV": {"HSE06": 99.18, "r²SCAN": 99.32, "PBEsol": 99.65}, "standard_deviation_of_their_initial_state_shifts_in_PBEsol_eV": 0.1, "slope_of_the_layer's_initial_state_shifts_along_z_in_PBEsol_eV_per_nm": 0.07, "part of the line that is screening by the other layers, in the continuum model, eV": 0.02}, {"line": "Si 2p", "layer": "amorphous SiO₂", "inner_atoms": 27, "of_which_a_hole_counts_in_the_mean": 3, "shift_eV": {"HSE06": 4.06, "r²SCAN": 4.19, "PBEsol": 3.8}, "Si 2p binding energy from the valence edge of Si, eV": {"HSE06": 103.25, "r²SCAN": 103.51, "PBEsol": 103.45}, "standard_deviation_of_their_initial_state_shifts_in_PBEsol_eV": 0.15, "slope_of_the_layer's_initial_state_shifts_along_z_in_PBEsol_eV_per_nm": 0.17, "part of the line that is screening by the other layers, in the continuum model, eV": -0.18}], "atoms_with_a_hole": [{"atom": "Si123", "place": "3.8 Å into the amorphous SiO₂ from interface 1", "bonds_angstrom": {"H124": 1.461, "O197": 1.631, "O191": 1.638, "O270": 1.656}, "iao_charge": 1.55, "Si 2p shift, eV": {"HSE06": 3.3, "r²SCAN": 3.43, "PBEsol": 3.09}, "parts_of_PBEsol's_shift_eV": {"initial_state": 0.84, "final_state": 2.25}}, {"atom": "Si155", "place": "7.9 Å into the amorphous SiO₂ from interface 2", "bonds_angstrom": {"O204": 1.6, "O236": 1.616, "O189": 1.621, "O279": 1.626}, "iao_charge": 1.84, "Si 2p shift, eV": {"HSE06": 4.1, "r²SCAN": 4.22, "PBEsol": 3.85}, "parts_of_PBEsol's_shift_eV": {"initial_state": 1.38, "final_state": 2.47}}, {"atom": "Si158", "place": "6.1 Å into the amorphous SiO₂ from interface 2", "bonds_angstrom": {"O258": 1.604, "O231": 1.613, "O185": 1.622, "O236": 1.624}, "iao_charge": 1.86, "Si 2p shift, eV": {"HSE06": 4.24, "r²SCAN": 4.36, "PBEsol": 3.97}, "parts_of_PBEsol's_shift_eV": {"initial_state": 1.58, "final_state": 2.39}}, {"atom": "Si170", "place": "6.0 Å into the amorphous SiO₂ from interface 2", "bonds_angstrom": {"O261": 1.597, "O250": 1.603, "O267": 1.609, "O219": 1.618}, "iao_charge": 1.86, "Si 2p shift, eV": {"HSE06": 3.94, "r²SCAN": 4.06, "PBEsol": 3.67}, "parts_of_PBEsol's_shift_eV": {"initial_state": 1.29, "final_state": 2.38}}, {"atom": "Si163", "place": "1.9 Å into the amorphous SiO₂ from interface 2", "bonds_angstrom": {"O235": 1.607, "O257": 1.612, "O244": 1.613, "O220": 1.628}, "iao_charge": 1.83, "Si 2p shift, eV": {"HSE06": 3.62, "r²SCAN": 3.74, "PBEsol": 3.34}, "parts_of_PBEsol's_shift_eV": {"initial_state": 1.39, "final_state": 1.95}}, {"atom": "Si109", "place": "1.1 Å into the amorphous SiO₂ from interface 2", "bonds_angstrom": {"O277": 1.625, "O192": 1.626, "O260": 1.644, "Si1": 2.361}, "iao_charge": 1.47, "Si 2p shift, eV": {"HSE06": 2.62, "r²SCAN": 2.71, "PBEsol": 2.42}, "parts_of_PBEsol's_shift_eV": {"initial_state": 1.19, "final_state": 1.23}}, {"atom": "Si4", "place": "0.8 Å into the Si from interface 2", "bonds_angstrom": {"H122": 1.469, "Si13": 2.376, "Si10": 2.394, "Si9": 2.429}, "iao_charge": 0.02, "Si 2p shift, eV": {"HSE06": 0.24, "r²SCAN": 0.25, "PBEsol": 0.19}, "parts_of_PBEsol's_shift_eV": {"initial_state": -0.09, "final_state": 0.28}}, {"atom": "Si1", "place": "1.0 Å into the Si from interface 2", "bonds_angstrom": {"Si17": 2.289, "Si18": 2.314, "Si109": 2.361, "Si154": 2.403}, "iao_charge": -0.1, "Si 2p shift, eV": {"HSE06": -0.28, "r²SCAN": -0.28, "PBEsol": -0.26}, "parts_of_PBEsol's_shift_eV": {"initial_state": -0.34, "final_state": 0.08}}, {"atom": "Si18", "place": "2.0 Å into the Si from interface 2", "bonds_angstrom": {"O121": 1.667, "Si1": 2.314, "Si21": 2.385, "Si27": 2.398}, "iao_charge": 0.57, "Si 2p shift, eV": {"HSE06": 0.81, "r²SCAN": 0.82, "PBEsol": 0.72}, "parts_of_PBEsol's_shift_eV": {"initial_state": 0.49, "final_state": 0.23}}, {"atom": "Si14", "place": "2.3 Å into the Si from interface 2", "bonds_angstrom": {"O208": 1.625, "O241": 1.647, "Si23": 2.338, "Si26": 2.385}, "iao_charge": 1.07, "Si 2p shift, eV": {"HSE06": 1.69, "r²SCAN": 1.74, "PBEsol": 1.53}, "parts_of_PBEsol's_shift_eV": {"initial_state": 0.89, "final_state": 0.64}}, {"atom": "Si57", "place": "9.0 Å into the Si from interface 2", "bonds_angstrom": {"Si67": 2.345, "Si49": 2.357, "Si54": 2.358, "Si64": 2.363}, "iao_charge": 0.0, "Si 2p shift, eV": {"HSE06": 0.0, "r²SCAN": 0.0, "PBEsol": 0.0}, "parts_of_PBEsol's_shift_eV": {"initial_state": 0.0, "final_state": 0.0}}], "agreement_of_the_functionals_on_those_shifts": {"margin": 0.1, "all methods": {"on_each_atom's_sign": {"agree": 10, "disagree": 0, "too_close_to_tell": 1}, "on_each_pair's_order": {"agree": 55, "disagree": 0}}, "r²SCAN against HSE06": {"on_each_atom's_sign": {"agree": 10, "disagree": 0, "too_close_to_tell": 1}, "on_each_pair's_order": {"agree": 55, "disagree": 0}, "mean_difference": 0.07, "mean_absolute_difference_as_percent_of_the_mean_size": 3.1, "mean_absolute_difference_in_changes_between_atoms_as_percent_of_their_mean_size": 3.1}, "PBEsol against HSE06": {"on_each_atom's_sign": {"agree": 10, "disagree": 0, "too_close_to_tell": 1}, "on_each_pair's_order": {"agree": 55, "disagree": 0}, "mean_difference": -0.16, "mean_absolute_difference_as_percent_of_the_mean_size": 7.2, "mean_absolute_difference_in_changes_between_atoms_as_percent_of_their_mean_size": 6.3}}, "PBEsol's initial-state shifts of all the Si atoms, with no hole": [{"layer": "Si", "bonded_to": "three Si and one H", "atoms": 2, "mean_eV": -0.2, "range_eV": [-0.32, -0.09]}, {"layer": "Si", "bonded_to": "three O and one Si", "atoms": 12, "mean_eV": 1.15, "range_eV": [0.99, 1.3]}, {"layer": "Si", "bonded_to": "two O and two Si", "atoms": 7, "mean_eV": 0.86, "range_eV": [0.59, 1.02]}, {"layer": "Si", "bonded_to": "three Si and one O", "atoms": 4, "mean_eV": 0.51, "range_eV": [0.17, 0.85]}, {"layer": "Si", "bonded_to": "four Si", "atoms": 99, "mean_eV": -0.04, "range_eV": [-0.62, 0.3]}, {"layer": "amorphous SiO₂", "bonded_to": "three O and one H", "atoms": 2, "mean_eV": 0.79, "range_eV": [0.75, 0.84]}, {"layer": "amorphous SiO₂", "bonded_to": "four O", "atoms": 39, "mean_eV": 1.37, "range_eV": [1.01, 1.76]}], "median minutes for one hole on 32 CPUs, with each functional starting from the last one's orbitals": {"PBEsol": 5.0, "r²SCAN": 6.0, "HSE06": 23.3}, "run_times": ["single points of the ground state in VASP, in PBEsol, then r²SCAN, then HSE06 (280 atoms): 2,875 s on 32 vCPUs (AMD EPYC).", "single points with a core hole in VASP, in PBEsol, then r²SCAN, then HSE06, 11 runs (280 atoms): 1,520 to 4,835 s each on 32 vCPUs (AMD EPYC)."]}